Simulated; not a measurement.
{"formula": "Na2CaGe6O14", "space_group": "C2", "property": "spin–orbit splittings at the band edges", "method": {"name": "r²SCAN with spin–orbit coupling", "program": "dft", "known_error": "In our tests on 11 semiconductors with no atom heavier than tellurium, r²SCAN's split-off energies were typically 5% under the measured ones (in Carrier and Wei, arXiv:cond-mat/0403409), while its gaps are usually too narrow, and its spin splittings have had only one test against measurement (Sakano et al., arXiv:1205.3005)."}, "notes": ["The bands, and so the gap, were made self-consistent with spin–orbit coupling, with no atom moved.", "Coordinates of k are in the reciprocal axes of the conventional cell.", "The remaining notes are on the crystal's structure and ground state.", "The gap in r²SCAN is typically 20 to 30% too narrow, by our tests."], "values": {"r²SCAN_gap_without_the_coupling_eV": 3.63, "r²SCAN_gap_with_the_coupling_eV": 3.63, "valence_top_at": "zone-boundary point k = (0, 0, 0.5)", "conduction_bottom_at": "Γ", "valence_spin_splitting_meV": 0, "valence_spin_splitting_coefficient_α_eV_Å": "under 0.05", "conduction_spin_splitting_meV": 0, "conduction_spin_splitting_coefficient_α_eV_Å": "under 0.05"}, "structure": {"cell": {"a": 14.053, "b": 8.228, "c": 4.851, "beta": 90.16}, "sites": [["Na", "4c", 0.2102, 0, -0.0025], ["Ca", "2a", 0, 0.6283, 0], ["Ge", "2a", 0, 0.2079, 0], ["Ge", "2b", 0, 0.9674, 0.5], ["Ge", "4c", 0.1235, 0.3365, 0.5047], ["Ge", "4c", 0.1642, 0.7123, 0.5217], ["O", "4c", 0.0443, 0.3806, 0.2338], ["O", "4c", 0.0641, 0.0622, 0.237], ["O", "4c", 0.0736, 0.8288, 0.6859], ["O", "4c", 0.1077, 0.1936, 0.7671], ["O", "4c", 0.1461, 0.5211, 0.6867], ["O", "4c", 0.1537, 0.706, 0.1758], ["O", "4c", 0.2314, 0.2941, 0.3315]], "relaxed_in": "r²SCAN", "starting_structure": "a calculated one from the Materials Project"}, "ground_state": {"method": "r²SCAN", "program": "dft", "energy_above_hull_meV_per_atom": 11, "magnetic_order": "none"}, "notes_on_the_results": {"notes": ["Without the coupling, neither edge is a threefold level that lies clear of the other bands, so no split-off energy is given.", "Spins at the valence edge: the band's two branches lie within 1 meV of each other. Near the zone-boundary point k = (0, 0, 0.5) they have no splitting that is linear in k, or one with a coefficient under 0.05 eV Å. The fit gives about 0.015, which is too small to be resolved here.", "Spins at the conduction edge: the band's two branches lie within 1 meV of each other. Near Γ they have no splitting that is linear in k, or one with a coefficient under 0.05 eV Å."]}, "run_times": {"this_property": ["r²SCAN+SOC single point with band energies (23 atoms, 36 k-points, with a search for the band edges over many further k-points): 98 s on 16 vCPUs (Intel Xeon)."]}}